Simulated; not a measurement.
{"formula": "HfTiFeIr", "space_group": "F-43m", "property": "magnetocrystalline anisotropy and orbital moments", "method": {"name": "r²SCAN with spin–orbit coupling, by second variation with a local stand-in for r²SCAN's exchange–correlation kernel in the spins' response", "program": "dft", "known_error": "We haven't tested its orbital moments against measurements."}, "notes": ["Orbital moments are means over a site's atoms, within atomic spheres, in second variation, and positive where parallel to the atom's spin.", "The finest k-mesh has 729 points, with 47 empty bands and a smearing of 0.1 eV.", "The remaining notes are on the crystal's structure and ground state.", "r²SCAN puts the magnetic metals Cr, Fe and Co too low in energy beside many of their compounds, so one that has been made can seem unstable, most of all where that element is among its competing phases.", "r²SCAN can give a metal moments that are too large, or that the real one lacks, and can choose the wrong order."], "structure": {"cell": {"a": 6.288}, "sites": [["Hf", "4a", 0, 0, 0], ["Ti", "4b", 0.5, 0.5, 0.5], ["Fe", "4c", 0.25, 0.25, 0.25], ["Ir", "4d", 0.75, 0.75, 0.75]], "relaxed_in": "r²SCAN", "starting_structure": "a calculated one from the Alexandria database"}, "values": {"anisotropy_constant_MJ_per_m3": null, "spin_magnetisation_T": 0.18, "orbital_moments_μB": {"spins along a": {"Hf": -0.02, "Ti": -0.041, "Fe": 0.014, "Ir": 0.032}}}, "ground_state": {"method": "r²SCAN", "program": "dft", "energy_above_hull_meV_per_atom": 47, "magnetic_order": "ferrimagnetic"}, "notes_on_the_results": {"notes": ["Spin–orbit coupling is added to the collinear state by second variation. In r²SCAN the spin moments within atomic spheres are Hf −0.18, Ti −0.50, Fe 1.95, Ir 0.17 μB.", "The crystal and its order are cubic, so to second order in the coupling no direction is favoured. The fourth-order constant that is left isn't calculated. In a metal it is usually some hundredths of a MJ/m³, but can be much more where an atom has a large orbital moment."]}, "run_times": {"this_property": ["r²SCAN single point with force-theorem magnetic anisotropy (4 atoms, 9×9×9 k-mesh, spin-polarised): 42 s on 4 vCPUs (Intel Xeon)."]}}